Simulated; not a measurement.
{"formula": "Hf5ZrZn4", "space_group": "P4/mmm", "property": "electric field gradients and quadrupole couplings", "method": {"name": "r²SCAN", "program": "dft", "known_error": "In our tests on 74 crystals, 83 quadrupole couplings of various elements lay typically 10% from the measured ones, and within 25% four times in five, though small ones can be far off."}, "notes": ["The gradients are for atoms at rest. Vzz is the tensor's principal value of largest size. A coupling is the size of eQVzz/h, for the isotope's tabulated quadrupole moment Q (Stone, IAEA, INDC(NDS)-0833, 2021). A site's number counts its element's sites in the structure's order.", "Spin–orbit coupling is left out, which can move the gradients at and beside Hf. In our tests it moved some heavy elements' by next to nothing, and Bi's in Bi₂Se₃ by over half."], "caution": "Some of these results are doubtful; see the notes after them.", "values": {"sites": {"Hf1": {"Vzz_1e21_V_per_m2": 0.23, "asymmetry": 0.0, "isotope": "177Hf", "quadrupole_coupling_size_MHz": 18.3, "highest_NQR_line_MHz": 3.93}, "Hf2": {"Vzz_1e21_V_per_m2": 1.21, "asymmetry": 0.0, "isotope": "177Hf", "quadrupole_coupling_size_MHz": 98.5, "highest_NQR_line_MHz": 21.1}, "Hf3": {"Vzz_1e21_V_per_m2": 4.89, "asymmetry": 0.0, "isotope": "177Hf", "quadrupole_coupling_size_MHz": 398, "highest_NQR_line_MHz": 85.3}, "Zr": {"Vzz_1e21_V_per_m2": -1.32, "asymmetry": 0.0, "isotope": "91Zr", "quadrupole_coupling_size_MHz": 5.63, "highest_NQR_line_MHz": 1.69}, "Zn1": {"Vzz_1e21_V_per_m2": -0.06, "asymmetry": 0.0, "Vzz_axis": "along c", "isotope": "67Zn", "quadrupole_coupling_size_MHz": 0.183, "highest_NQR_line_MHz": 0.055}, "Zn2": {"Vzz_1e21_V_per_m2": -0.63, "asymmetry": 0.0, "Vzz_axis": "along c", "isotope": "67Zn", "quadrupole_coupling_size_MHz": 1.86, "highest_NQR_line_MHz": 0.557}}}, "structure": {"cell": {"a": 3.26, "c": 17.644}, "sites": [["Hf", "1a", 0, 0, 0], ["Hf", "2g", 0, 0, 0.1879], ["Hf", "2g", 0, 0, 0.379], ["Zr", "1d", 0.5, 0.5, 0.5], ["Zn", "2h", 0.5, 0.5, 0.0937], ["Zn", "2h", 0.5, 0.5, 0.2821]], "relaxed_in": "r²SCAN", "starting_structure": "a calculated one from the Alexandria database"}, "ground_state": {"method": "r²SCAN", "program": "dft", "energy_above_hull_meV_per_atom": 56, "magnetic_order": "none"}, "notes_on_the_results": {"notes": ["At Hf1, Hf2, Hf3 and Zr, a coarser mesh of k-points may change the gradient by up to a quarter, or by 0.04 × 10²¹ V/m² where it is small."]}, "run_times": {"this_property": ["r²SCAN single point with electric field gradients, 2 runs (10 atoms): 30 s (1,024 k-points) and 48 s (2,166 k-points) on 16 vCPUs (Intel Xeon)."]}}